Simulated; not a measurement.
{"formula": "HfNi2Si2", "space_group": "I4/mmm", "property": "electric field gradients and quadrupole couplings", "method": {"name": "r²SCAN", "program": "our DFT code", "known_error": "In our tests on 74 crystals, 83 quadrupole couplings of various elements lay typically 10% from the measured ones, and within 25% four times in five, though small ones can be far off."}, "notes": ["The gradients are for atoms at rest. Vzz is the tensor's principal value of largest size. A coupling is the size of eQVzz/h, for the isotope's tabulated quadrupole moment Q (Stone, IAEA, INDC(NDS)-0833, 2021).", "Spin–orbit coupling is left out, which can move the gradients at and beside Hf. In our tests it moved some heavy elements' by next to nothing, and Bi's in Bi₂Se₃ by over half.", "The gradient at Ni is less sure than the known error says. In our repeats of gradients over 0.3 × 10²¹ V/m² that passed our other checks, our DFT code's and VASP's sizes differed by over a quarter at 17 of 48 sites of Ni and 12 of 44 of Ir, against 4% of all others."], "caution": "Some of these results are doubtful; see the notes after them.", "values": {"sites": {"Hf": {"Vzz_1e21_V_per_m2": 1.24, "asymmetry": 0.0, "Vzz_axis": "along c", "isotope": "177Hf", "quadrupole_coupling_size_MHz": 101, "highest_NQR_line_MHz": 21.7}, "Ni": {"Vzz_1e21_V_per_m2": 0.74, "asymmetry": 0.0, "isotope": "61Ni", "quadrupole_coupling_size_MHz": 2.89, "highest_NQR_line_MHz": 1.44}, "Si": {"Vzz_1e21_V_per_m2": 0.83, "asymmetry": 0.0}}}, "structure": {"cell": {"a": 3.727, "c": 9.607}, "sites": [["Hf", "2a", 0, 0, 0], ["Ni", "4d", 0, 0.5, 0.25], ["Si", "4e", 0, 0, 0.3802]], "relaxed_in": "r²SCAN", "starting_structure": "a calculated one from the Materials Project"}, "ground_state": {"method": "r²SCAN", "program": "our DFT code", "energy_above_hull_meV_per_atom": 0, "magnetic_order": "none"}, "notes_on_the_results": {"notes": ["At Ni and Si, a coarser mesh of k-points may change the gradient by up to a quarter, or by 0.04 × 10²¹ V/m² where it is small."]}, "run_times": {"this_property": ["Our DFT code, r²SCAN single point with electric field gradients, 2 runs (5 atoms): 16 s (3,087 k-points) and 25 s (6,561 k-points) on 4 vCPUs (AMD EPYC)."]}}